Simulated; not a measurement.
{"what": "The passage of one Hf atom through monolayer h-BN with a four-atom hole (one N and its three neighbours) whose 6 rim atoms are replaced by O.", "series": ["Metals through monolayer h-BN with a four-atom hole (one N and its three neighbours) whose 6 rim atoms are replaced by O (the metal changes)", "Hf through openings in monolayer h-BN (the opening changes)"], "method": "Plane-wave PAW DFT in our DFT code, with a smooth cutoff about 540 eV, Gaussian smearing of 0.01 eV, a dipole correction and a search for lower electronic states at each minimum and top. Structures, and every value that names no other method, are from r²SCAN+rVV10 on Γ alone, at its own lattice constant. The values of HSE06+rVV10, rev-vdW-DF2, RPBE are single points at those structures, and not their own minima or saddles. HSE06's rVV10 has our DFT code's own fitted damping. RPBE has no dispersion. The periodic cell is neutral, with one guest, and the sheet free-standing, with no substrate, metal film or field. Energies are static, with no zero-point or thermal terms, and with collinear spin and no spin–orbit coupling.", "search": "The learned potential PET-MAD-S 1.6 proposed the structures: it dropped the atom on up to ten spots of each face (or of one, where they're alike) and put it at 16 random places in the sheet, all within 3.1 Å of the defect's middle. The minima and tops given here were then relaxed in r²SCAN+rVV10, with every atom free and the cell fixed, the tops by a climbing elastic band. The atom was also dropped into the widest channel in r²SCAN+rVV10 itself. The path is the lowest over all those hops, which may be joined through copies by symmetry. Hops that looked far lower than the highest weren't climbed. No path was tried on which the atom stays behind in place of one of the sheet's, so a lower route may exist.", "lab_check": "The barriers are unchecked, as we found no measured one for a metal's passage through a known opening. Against related measurements, mostly on supported sheets or bulk crystals, r²SCAN+rVV10 missed two of our marks. Taking a top under the free atom's energy plus 0.3 eV as passable, it gave 4 of 5 reported outcomes (3 of them inferred with DFT's help), but not the only one that was blocked, Au at bilayer silica. For K on graphene it gave a binding 46% (0.46 eV) stronger, and a height just over 7% lower, than those on graphite, against marks of 25% and 7%. It met our marks on 6 bond lengths in graphene's holes (1.2% off on average; 4 are EXAFS fits of N-doped carbon powders) and on adatoms' sites and magnetism (5 of 6 right, but not Co's site).", "known_errors": "The search can miss a lower path or minimum. A second one, with other random starts and twice the effort, moved 5 of 58 random cases' barriers by over 0.1 eV: one down by 0.4 eV (53%), and four up by 8 to 14%. Another learned potential led DFT to a barrier over 0.1 eV lower in 2 of 27 (by 4 to 5%), and to such a deeper minimum in 1 of 28 (by 7% of its binding). Cells about twice as large moved 10 barriers by 0.05 eV on average (1.5% of their mean, but 45% of the smallest), and their binding energies by up to 7%, though the cases that depend most on the k-mesh weren't among them. In 4 cases VASP, on the same structures, differed by up to 0.02 eV in the barrier (at most 8%) and up to 0.13 eV in the binding energy (29% of that one).", "definitions": "A minimum counts if the guest has pulled none of the sheet's atoms from its place and lies within 3.9 Å of the defect's axis, or else only where no other was found. A landing is the lowest such one that an atom dropped from that side relaxed into, which can lie within the sheet, or at which the proposed paths stopped at over 0.5 Å from the middle on that side, if the way from there has the same top. A barrier is the path's top over that landing, so it leaves out the energy to get away again afterwards. The binding energy is the free atom's and the empty sheet's, less that of the deepest minimum that counts, which needn't lie on the path. A height is over the sheet's middle plane, as that lies about the atom. The solid metal is hcp Hf.", "empty_sheet": {"cell": "B33O6N29", "unstrained_lattice_constant_A": 2.499, "faces_are_alike": true, "widest_straight_channel_radius_to_the_nuclei_A": 2.56, "buckling_A": 0.01, "cell_moment_muB": {"r²SCAN+rVV10": 0.0, "HSE06+rVV10": 0.0, "rev-vdW-DF2": 0.0, "RPBE": 0.0}, "highest_filled_and_lowest_empty_level_from_the_upper_vacuum_eV": {"r²SCAN+rVV10": [-6.24, -0.85], "HSE06+rVV10": [-6.8, -1.04]}, "about": "This is the lowest form that was found from starts near the plain cut. One whose atoms have hopped to other sites could be lower.", "largest_move_as_the_opening_relaxed_A": 0.1}, "free_atom_moment_muB": {"r²SCAN+rVV10": 2.0, "HSE06+rVV10": 2.0, "rev-vdW-DF2": 2.0, "RPBE": 2.0}, "outcome": "In r²SCAN+rVV10 the cell's moment is 0 μB at the upper landing and 2 at the top, so the barrier assumes that the spin changes freely on the way.", "energies": {"barrier_from_above_eV": {"r²SCAN+rVV10": 0.48, "HSE06+rVV10": 0.48, "rev-vdW-DF2": 0.41, "RPBE": 0.62}, "binding_energy_eV": {"r²SCAN+rVV10": 1.43, "HSE06+rVV10": 1.14, "rev-vdW-DF2": 1.37, "RPBE": 0.54}, "top_over_the_free_atom_eV": {"r²SCAN+rVV10": -0.94, "HSE06+rVV10": -0.66, "rev-vdW-DF2": -0.96, "RPBE": 0.08}, "deepest_minimum_over_the_solid_metal_eV": {"r²SCAN+rVV10": 5.26}, "top_over_the_solid_metal_eV": {"r²SCAN+rVV10": 5.74}, "deepest_minimum_over_an_adatom_on_the_perfect_sheet_eV": {"r²SCAN+rVV10": -0.56, "HSE06+rVV10": -0.36, "rev-vdW-DF2": -0.6, "RPBE": -0.42}, "top_over_an_adatom_on_the_perfect_sheet_eV": {"r²SCAN+rVV10": -0.08, "HSE06+rVV10": 0.12, "rev-vdW-DF2": -0.19, "RPBE": 0.2}}, "agreement": {"barrier_from_above": "The 4 functionals span 0.21 eV (44% of r²SCAN+rVV10's value), and agree on the sign.", "binding_energy": "The 4 functionals span 0.89 eV (62% of r²SCAN+rVV10's value), and agree on the sign.", "top_over_the_free_atom": "The 4 functionals span 1.04 eV (111% of r²SCAN+rVV10's value), and differ in sign."}, "rates": {"about": "log₁₀ of the passages a second of an atom at the upper landing, by Arrhenius's law with an assumed, and not calculated, attempt frequency of 10¹³ per second. It leaves out getting away on the far side, and the atom's leaving by easier ways.", "at_100_C": {"r²SCAN+rVV10": 6.5, "HSE06+rVV10": 6.5, "rev-vdW-DF2": 7.5, "RPBE": 4.6, "spread_in_decades": 2.8}, "at_400_C": {"r²SCAN+rVV10": 9.4, "HSE06+rVV10": 9.4, "rev-vdW-DF2": 9.9, "RPBE": 8.4, "spread_in_decades": 1.6}}, "landing_from_above": {"height_A": 0.31, "nearest_neighbours_A": {"O": [2.14, 2.33, 2.39], "B": [2.22]}, "guest_hirshfeld_moment_muB": 0.01, "guest_bader_charge_e": 1.1, "largest_move_of_a_sheet_atom_A": 0.6, "cell_moment_muB": {"r²SCAN+rVV10": 0.0, "HSE06+rVV10": 0.0, "rev-vdW-DF2": 0.0, "RPBE": 0.0}, "highest_filled_and_lowest_empty_level_from_the_upper_vacuum_eV": {"r²SCAN+rVV10": [-2.67, -1.3], "HSE06+rVV10": [-2.94, -1.39]}}, "top_of_the_path": {"height_A": -0.02, "nearest_neighbours_A": {"O": [2.4, 2.4, 2.54, 2.54], "B": [2.79]}, "guest_hirshfeld_moment_muB": 1.95, "guest_bader_charge_e": 0.74, "largest_move_of_a_sheet_atom_A": 0.13, "cell_moment_muB": {"r²SCAN+rVV10": 2.0, "HSE06+rVV10": 2.0, "rev-vdW-DF2": 2.0, "RPBE": 2.0}, "highest_filled_and_lowest_empty_level_from_the_upper_vacuum_eV": {"r²SCAN+rVV10": [-2.08, -1.42], "HSE06+rVV10": [-2.13, -1.44]}, "energy_of_bending_the_sheet_alone_eV": 0.43}, "path": {"about": "From above to below, in r²SCAN+rVV10. Energies count from the landing from above, and the images' include the smearing's entropy.", "steps": [{"minimum_eV": 0.0, "height_A": 0.31, "nearest_neighbours_A": {"O": [2.14, 2.33, 2.39], "B": [2.22]}}, {"hop": "climbed", "top_eV": 0.48, "images_height_A": [0.31, 0.22, -0.02, 0.01, -0.31], "images_eV": [0.0, 0.11, 0.48, 0.35, 0.0], "images_cell_moment_muB": [0.0, 0.0, 2.0, 2.0, 0.0]}, {"minimum_eV": 0.0, "height_A": -0.31, "nearest_neighbours_A": {"O": [2.14, 2.33, 2.39], "B": [2.22]}}], "crosses_this_far_from_the_axis_A": 0.3}, "structures": {"about": "Cartesian positions in Å, from r²SCAN+rVV10, of the guest and of 24 of the sheet's atoms about its way.", "cell": [[14.996, 0.0, 0.0], [-7.498, 12.987, 0.0], [0.0, 0.0, 14.0]], "empty": ["B -2.44 2.88 0.00", "O -1.20 2.26 0.00", "N -2.49 4.33 0.00", "B 1.28 -3.55 0.00", "O 1.35 -2.17 0.00", "O 2.56 -0.09 0.00", "B 0.00 2.93 0.00", "O 1.20 2.26 0.00", "N 0.00 4.36 0.00", "B 2.53 -1.46 0.00", "N 3.78 -2.18 0.00", "B 3.71 0.67 0.00", "B 2.44 2.88 0.00", "N 3.68 2.13 0.00", "N -4.99 -0.01 0.00", "N -2.50 -4.32 0.00", "N -3.78 -2.18 0.00", "B -3.71 0.67 0.00", "O -2.56 -0.09 0.00", "N -3.68 2.13 0.00", "B -1.28 -3.55 0.00", "N 0.00 -4.25 0.00", "B -2.53 -1.46 0.00", "O -1.35 -2.17 0.00"], "landing_from_above": ["Hf -0.66 -0.11 0.21", "B -2.46 2.87 -0.11", "O -1.18 2.20 -0.04", "N -2.48 4.31 -0.07", "B 1.26 -3.56 -0.07", "O 1.34 -2.15 0.03", "O 2.54 -0.09 0.08", "B 0.01 2.94 0.01", "O 1.19 2.25 0.06", "N 0.00 4.36 0.02", "B 2.54 -1.47 0.06", "N 3.78 -2.18 0.06", "B 3.71 0.67 0.08", "B 2.45 2.88 0.06", "N 3.68 2.12 0.06", "N -5.00 0.00 0.00", "N -2.50 -4.32 -0.01", "N -3.75 -2.16 0.26", "B -3.75 0.68 -0.26", "O -2.65 -0.07 -0.59", "N -3.70 2.14 -0.19", "B -1.28 -3.56 -0.24", "N 0.01 -4.26 -0.17", "B -2.45 -1.44 0.20", "O -1.37 -2.22 -0.51"], "top_of_the_path": ["Hf -0.14 -0.08 -0.04", "B -2.44 2.88 -0.04", "O -1.18 2.23 -0.03", "N -2.49 4.32 -0.03", "B 1.27 -3.55 -0.04", "O 1.34 -2.14 -0.03", "O 2.53 -0.09 0.01", "B 0.00 2.95 -0.01", "O 1.19 2.24 0.01", "N 0.00 4.36 0.00", "B 2.56 -1.47 0.00", "N 3.78 -2.18 0.01", "B 3.71 0.67 0.01", "B 2.44 2.88 0.01", "N 3.68 2.12 0.01", "N -4.99 -0.01 0.02", "N -2.50 -4.31 0.02", "N -3.78 -2.18 0.13", "B -3.71 0.68 -0.07", "O -2.54 -0.09 -0.13", "N -3.68 2.13 -0.07", "B -1.27 -3.55 -0.07", "N 0.00 -4.25 -0.06", "B -2.55 -1.47 0.13", "O -1.34 -2.15 -0.12"]}, "run_times": ["relaxation with r²SCAN+rVV10 in our DFT code (2 atoms): 4 s on 8 vCPUs (AMD EPYC).", "starting structures, relaxed by the learned potential PET-MAD-S 1.6 (68 atoms): 58 s on 4 vCPUs (AMD EPYC).", "r²SCAN+rVV10 relaxations in our DFT code, with searches for lower electronic states, 9 runs (68 to 69 atoms): 30 to 799 s each on 16 vCPUs (AMD EPYC, AMD EPYC 9755, Intel Xeon).", "a search for resting places and paths, by the learned potential PET-MAD-S 1.6 (69 atoms): 141 s on 8 vCPUs (AMD EPYC).", "r²SCAN+rVV10 climbing elastic band in our DFT code, with a search for lower electronic states at its top, 4 runs (69 atoms): 2,311 to 3,123 s each on 16 vCPUs (AMD EPYC, AMD EPYC 9755, Intel Xeon).", "single points in our DFT code, with searches for lower electronic states, by r²SCAN+rVV10, rev-vdW-DF2, RPBE, 4 runs (1 to 69 atoms): 61 to 334 s each on 16 vCPUs (AMD EPYC).", "HSE06+rVV10 single point in our DFT code, started from r²SCAN+rVV10's, with searches for lower electronic states, 3 runs (68 to 69 atoms): 20 to 31 s each on one H100.", "single points in our DFT code, with searches for lower electronic states, by r²SCAN+rVV10 (68 atoms): 57 s on 16 vCPUs (Intel Xeon).", "HSE06+rVV10 single point in our DFT code, started from r²SCAN+rVV10's, with searches for lower electronic states (1 atoms): 14 s on one H200.", "r²SCAN+rVV10 relaxation of the solid metal in our DFT code (2 atoms): 25 s on 8 vCPUs (AMD EPYC)."]}